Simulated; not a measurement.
{"subject": "Diffusion of Ni along the Σ5 (001) twist boundary of Rh (fcc)", "series": ["Solutes and the host's own atoms diffusing along the Σ5 (001) twist boundary of Rh (fcc), in which the moving element changes", "Diffusion of Ni along grain boundaries of Rh (fcc), in which the boundary changes", "Diffusion of Ni along the Σ5 (001) twist boundary of metals, in which the host changes"], "method": "Plane-wave PAW r²SCAN, at a cutoff of 480 eV, with no spin–orbit coupling, zero-point energy, tunnelling or entropy. The periodic cell has 150 sites and one defect, 8.5 Å from its images. Its size is fixed, as are the atoms at its second boundary, 13.6 Å away on one side and 15.4 Å on the other side. The perfect crystal's cell has 108 sites, and meshes that are about as dense. A learned potential proposed the defect's forms and the hops between them, some of several atoms at once, within about 4.5 Å of the boundary. An optimiser of ours then relaxed on r²SCAN's forces the forms that might be lowest, and the forms and saddles of the lowest routes, aiming at 0.03 eV/Å, on 5 k-points and with a Gaussian smearing of 0.25 eV. It passed by those of the host's hops that the potential, corrected by the case's DFT results, put about 0.3 eV or more under their route's top. Hops in which atoms pass from site to site in a ring round the cell were left out. Each relaxed hop was traced from end to end, in steps that move no atom by more than about 1 Å, so a short one may have no points but its ends and its top. No frequencies were calculated. Each energy is a single point on 27 k-points, with a search for lower electronic states, extrapolated from a smearing of 0.15 eV. There the program solves a few k-points and interpolates to the rest, and the search's trials take a coarser mesh. The other methods are such single points on r²SCAN's deciding structures, on 27 k-points, scaled to their own volume of Rh: PBEsol (360 eV, lengths × 0.9943) and RPBE (360 eV, lengths × 1.0142). Lengths, charges and moments are r²SCAN's. A route is a chain of hops that carries Ni on without end, at least partly along the named direction, and its migration barrier is its highest point over that defect's lowest form. A guest and its vacancy or extra atom travel together, within about half the cell's width, so routes on which they part are left out. Each activation energy counts from the lowest state in its own cell, so where the boundary binds the mover it can have a higher one than the crystal and still carry more. An activation energy adds the cost of forming that defect from the lowest state of Ni in the same cell, with the host's atoms taken from or given to the perfect crystal.", "known_errors": "In random cases without a gap, a second search, twice as hard and on another potential, changed the easiest direction's value by 0.03 eV on average (2% of the mean value), and by over 0.1 eV in 4 of 32, and the other direction's by 0.02 eV on average (1% of the mean value), and by over 0.1 eV in 3 of 32. In tests, mostly of metals' grain boundaries, a new search in a cell of about twice the area changed the easiest direction's value by 0.15 eV on average (8% of the mean value), and by over 0.1 eV in 7 of 12, and the other direction's by 0.13 eV on average (6% of the mean value), and by over 0.1 eV in 3 of 11. One ordered boundary or interface at 0 K isn't a real one, which is more disordered and has many routes.", "lab_check": "This sort missed its lab check, of activation energies in metals. Differences between guests in one metal were off by 0.41 eV, or 148% of their measured size. Differences between metals' self-diffusion were off by 0.50 eV, or 54% of their measured size. Most guests' measurements are of the triple product, which includes segregation, and were compared with the route's top over the guest in the perfect crystal. The median of three of our higher-energy boundaries stood for a polycrystal. Each was taken in its easiest direction, though a real polycrystal needs the harder ones too.", "clean_boundary": {"method": "r²SCAN", "crystal": "fcc", "sigma": 5, "disorientation_deg": 36.87, "energy_J_m2": 1.203, "excess_volume_A": 0.25, "work_of_separation_J_m2": 4.09, "roomiest_hole_radius_A": 2.0, "roomiest_hole_radius_in_the_bulk_A": 1.9, "repeat_in_coincidence_cells": 1, "found_by": "A search of 1,241 trials on interatomic potentials, ranked by the learned PET-MAD, varied the grains' slide, the boundary's number of atoms and its repeat, at the crystal's composition. r²SCAN relaxed the lowest candidates, and this is the lowest of those that ended soundly, or the simplest that ties with it. Another form lies within 3% of its energy."}, "doubts": ["Some of these results are doubtful; see the notes after them."], "in_the_perfect_crystal": [{"defect": "Ni on a site", "searched": {"PET-MAD": {"starts": 5, "forms": 1}, "r²SCAN": {"forms": 1}}, "forms": [{"form": "A", "Ni": {"neighbours_A": {"Rh": [2.67, 2.67, 2.67, 2.67, 2.67, 2.67, 2.67, 2.67, 2.67, 2.67, 2.67, 2.67]}, "next_atom_beyond_those_A": 3.79, "Voronoi_volume_A3": 13.4, "from_the_nearest_Rh_site_A": 0.0, "Bader_charge_e": 0.26, "moment_muB": 0.87}, "over_the_lowest_form_eV": {"r²SCAN": 0.0}}], "lowest_form_over_the_lowest_state_of_Ni_here_eV": {"r²SCAN": 0.0, "PBEsol": 0.0, "RPBE": 0.0}}, {"defect": "Ni in place of Rh, with one Rh vacancy", "searched": {"PET-MAD": {"starts": 20, "forms": 4, "paths": 9}, "r²SCAN": {"forms": 4, "paths": 2}}, "forms": [{"form": "A", "Ni": {"neighbours_A": {"Rh": [2.66, 2.66, 2.66, 2.67, 2.67, 2.67, 2.67, 2.67, 2.67, 2.67, 2.69, 2.69]}, "next_atom_beyond_those_A": 3.79, "Voronoi_volume_A3": 13.5, "from_the_nearest_Rh_site_A": 0.0, "Bader_charge_e": 0.25, "moment_muB": 0.81}, "emptiest_Rh_site_before_it_was_emptied": {"neighbours_A": {"Rh": [2.69, 2.69, 2.69, 2.69, 2.69, 2.69, 2.69, 2.69, 2.69, 2.69, 2.69, 2.69]}, "next_atom_beyond_those_A": 3.8, "Voronoi_volume_A3": 13.7}, "nearest_atom_to_that_site_now_A": 2.64, "Ni_to_that_A": 4.65, "over_the_lowest_form_eV": {"r²SCAN": 0.0}}, {"form": "B", "Ni": {"neighbours_A": {"Rh": [2.66, 2.66, 2.66, 2.66, 2.67, 2.67, 2.67, 2.67, 2.67, 2.67, 2.69, 2.69]}, "next_atom_beyond_those_A": 3.79, "Voronoi_volume_A3": 13.5, "from_the_nearest_Rh_site_A": 0.01, "Bader_charge_e": 0.28, "moment_muB": 0.91}, "emptiest_Rh_site_before_it_was_emptied": {"neighbours_A": {"Rh": [2.69, 2.69, 2.69, 2.69, 2.69, 2.69, 2.69, 2.69, 2.69, 2.69, 2.69, 2.69]}, "next_atom_beyond_those_A": 3.8, "Voronoi_volume_A3": 13.7}, "nearest_atom_to_that_site_now_A": 2.64, "Ni_to_that_A": 5.36, "over_the_lowest_form_eV": {"r²SCAN": 0.01}}, {"form": "C", "Ni": {"neighbours_A": {"Rh": [2.63, 2.63, 2.63, 2.63, 2.65, 2.65, 2.68, 2.68, 2.68, 2.68, 2.71]}, "next_atom_beyond_those_A": 3.74, "Voronoi_volume_A3": 14.3, "from_the_nearest_Rh_site_A": 0.03, "Bader_charge_e": 0.25, "moment_muB": 0.79}, "emptiest_Rh_site_before_it_was_emptied": {"neighbours_A": {"Rh": [2.69, 2.69, 2.69, 2.69, 2.69, 2.69, 2.69, 2.69, 2.69, 2.69, 2.69, 2.69]}, "next_atom_beyond_those_A": 3.8, "Voronoi_volume_A3": 13.7}, "nearest_atom_to_that_site_now_A": 2.63, "Ni_to_that_A": 2.65, "over_the_lowest_form_eV": {"r²SCAN": 0.05}}], "lowest_form_over_the_lowest_state_of_Ni_here_eV": {"r²SCAN": 1.8, "PBEsol": 2.03, "RPBE": 1.68}, "main_hops": [{"hop": 1, "between_forms": ["C", "C"], "atoms_that_move_A": [["Ni", 2.62]], "Ni_at_the_top": {"neighbours_A": {"Rh": [2.41, 2.41, 2.41, 2.41, 2.91, 2.91, 2.91, 2.91]}, "next_atom_beyond_those_A": 3.53, "Voronoi_volume_A3": 16.7, "Bader_charge_e": 0.37, "moment_muB": 1.08}, "top_over_its_two_ends_eV": {"r²SCAN": [1.12, 1.12]}, "top_over_the_lowest_form_eV": {"r²SCAN": 1.16}}, {"hop": 2, "between_forms": ["C", "C"], "atoms_that_move_A": [["Rh", 2.58]], "Rh_at_the_top": {"neighbours_A": {"Ni": [2.38], "Rh": [2.44, 2.47, 2.54, 2.78, 2.78, 3.04, 3.04]}, "next_atom_beyond_those_A": 3.4, "Voronoi_volume_A3": 17.1, "Bader_charge_e": 0.05, "moment_muB": 0.38}, "top_over_its_two_ends_eV": {"r²SCAN": [1.59, 1.59]}, "top_over_the_lowest_form_eV": {"r²SCAN": 1.63}}], "lowest_route_in_any_direction": {"hops_in_a_repeat": 4, "repeat_A": 2.69, "highest_hop": 2, "migration_barrier_eV": {"r²SCAN": 1.63, "PBEsol": 1.74, "RPBE": 1.52}}}, {"defect": "Ni as an interstitial, or on a site beside an interstitial Rh atom", "not_calculated": "The learned potential put this defect's forms, and any routes that it found, over 1 eV above another's."}], "at_the_boundary": [{"defect": "Ni on a site", "searched": {"PET-MAD": {"starts": 36, "forms": 20}, "r²SCAN": {"forms": 11}}, "forms": [{"form": "A", "Ni": {"height_A": 3.04, "neighbours_A": {"Rh": [2.62, 2.62, 2.62, 2.62, 2.63, 2.63, 2.63, 2.63, 2.69, 2.69, 2.69, 2.69]}, "next_atom_beyond_those_A": 3.73, "Voronoi_volume_A3": 13.1, "from_the_nearest_Rh_site_A": 0.04, "Bader_charge_e": 0.23, "moment_muB": 0.68}, "over_the_lowest_form_eV": {"r²SCAN": 0.0}}, {"form": "B", "Ni": {"height_A": 1.18, "neighbours_A": {"Rh": [2.43, 2.58, 2.59, 2.6, 2.61, 2.62, 2.62, 2.66, 2.71, 2.76]}, "next_atom_beyond_those_A": 3.49, "Voronoi_volume_A3": 14.0, "from_the_nearest_Rh_site_A": 0.04, "Bader_charge_e": 0.21, "moment_muB": 0.69}, "over_the_lowest_form_eV": {"r²SCAN": 0.03}}], "lowest_form_over_the_lowest_state_of_Ni_here_eV": {"r²SCAN": 0.0, "PBEsol": 0.0, "RPBE": 0.0}}, {"defect": "Ni in place of Rh, with one Rh vacancy", "searched": {"PET-MAD": {"starts": 292, "forms": 346, "paths": 515}, "r²SCAN": {"forms": 86, "paths": 45, "further_tops_looked_at": 16}}, "forms": [{"form": "A", "Ni": {"height_A": 1.2, "neighbours_A": {"Rh": [2.39, 2.55, 2.57, 2.58, 2.59, 2.59, 2.6, 2.65, 2.66, 2.95]}, "next_atom_beyond_those_A": 3.58, "Voronoi_volume_A3": 13.6, "from_the_nearest_Rh_site_A": 0.13, "Bader_charge_e": 0.2, "moment_muB": 0.67}, "emptiest_Rh_site_before_it_was_emptied": {"height_A": 1.15, "neighbours_A": {"Rh": [2.46, 2.63, 2.64, 2.64, 2.65, 2.66, 2.66, 2.7, 2.72, 2.78]}, "next_atom_beyond_those_A": 3.43, "Voronoi_volume_A3": 14.5}, "nearest_atom_to_that_site_now_A": 1.56, "Ni_to_that_A": 4.19, "host_atoms_well_off_their_sites": 1, "over_the_lowest_form_eV": {"r²SCAN": 0.0}}, {"form": "B", "Ni": {"height_A": 1.13, "neighbours_A": {"Rh": [2.43, 2.56, 2.58, 2.59, 2.61, 2.62, 2.63, 2.63, 2.64, 2.73]}, "next_atom_beyond_those_A": 3.71, "Voronoi_volume_A3": 13.7, "from_the_nearest_Rh_site_A": 0.19, "Bader_charge_e": 0.21, "moment_muB": 0.76}, "emptiest_Rh_site_before_it_was_emptied": {"height_A": 1.15, "neighbours_A": {"Rh": [2.46, 2.63, 2.64, 2.64, 2.65, 2.66, 2.66, 2.7, 2.73, 2.78]}, "next_atom_beyond_those_A": 3.42, "Voronoi_volume_A3": 14.5}, "nearest_atom_to_that_site_now_A": 1.56, "Ni_to_that_A": 3.52, "host_atoms_well_off_their_sites": 1, "over_the_lowest_form_eV": {"r²SCAN": 0.04}}, {"form": "C", "Ni": {"height_A": 1.16, "neighbours_A": {"Rh": [2.46, 2.55, 2.59, 2.63, 2.65, 2.66, 2.66, 2.66, 2.72, 2.73]}, "next_atom_beyond_those_A": 3.44, "Voronoi_volume_A3": 14.4, "from_the_nearest_Rh_site_A": 0.11, "Bader_charge_e": 0.26, "moment_muB": 0.89}, "emptiest_Rh_site_before_it_was_emptied": {"height_A": 1.15, "neighbours_A": {"Rh": [2.46, 2.63, 2.64, 2.64, 2.65, 2.66, 2.66, 2.7, 2.72, 2.78]}, "next_atom_beyond_those_A": 3.42, "Voronoi_volume_A3": 14.5}, "nearest_atom_to_that_site_now_A": 1.64, "Ni_to_that_A": 3.95, "host_atoms_well_off_their_sites": 1, "over_the_lowest_form_eV": {"r²SCAN": 0.07}}, {"form": "D", "Ni": {"height_A": 1.11, "neighbours_A": {"Rh": [2.43, 2.57, 2.6, 2.6, 2.62, 2.66, 2.68, 2.73, 2.78, 3.05]}, "next_atom_beyond_those_A": 3.61, "Voronoi_volume_A3": 15.1, "from_the_nearest_Rh_site_A": 0.17, "Bader_charge_e": 0.24, "moment_muB": 0.81}, "emptiest_Rh_site_before_it_was_emptied": {"height_A": 1.14, "neighbours_A": {"Rh": [2.47, 2.63, 2.64, 2.64, 2.65, 2.66, 2.66, 2.7, 2.73, 2.77]}, "next_atom_beyond_those_A": 3.42, "Voronoi_volume_A3": 14.5}, "nearest_atom_to_that_site_now_A": 1.56, "Ni_to_that_A": 2.61, "host_atoms_well_off_their_sites": 1, "over_the_lowest_form_eV": {"r²SCAN": 0.16}}, {"form": "E", "Ni": {"height_A": 1.12, "neighbours_A": {"Rh": [2.44, 2.57, 2.6, 2.61, 2.62, 2.67, 2.68, 2.71, 2.77, 3.06]}, "next_atom_beyond_those_A": 3.59, "Voronoi_volume_A3": 15.1, "from_the_nearest_Rh_site_A": 0.15, "Bader_charge_e": 0.24, "moment_muB": 0.82}, "emptiest_Rh_site_before_it_was_emptied": {"height_A": 1.15, "neighbours_A": {"Rh": [2.46, 2.63, 2.64, 2.64, 2.64, 2.66, 2.66, 2.7, 2.72, 2.78]}, "next_atom_beyond_those_A": 3.42, "Voronoi_volume_A3": 14.5}, "nearest_atom_to_that_site_now_A": 1.56, "Ni_to_that_A": 2.62, "host_atoms_well_off_their_sites": 1, "over_the_lowest_form_eV": {"r²SCAN": 0.19}}, {"form": "F", "Ni": {"height_A": 1.12, "neighbours_A": {"Rh": [2.44, 2.57, 2.6, 2.6, 2.62, 2.66, 2.68, 2.72, 2.77, 3.07]}, "next_atom_beyond_those_A": 3.61, "Voronoi_volume_A3": 15.1, "from_the_nearest_Rh_site_A": 0.15, "Bader_charge_e": 0.24, "moment_muB": 0.81}, "emptiest_Rh_site_before_it_was_emptied": {"height_A": 1.15, "neighbours_A": {"Rh": [2.47, 2.63, 2.64, 2.64, 2.65, 2.66, 2.66, 2.7, 2.72, 2.77]}, "next_atom_beyond_those_A": 3.42, "Voronoi_volume_A3": 14.5}, "nearest_atom_to_that_site_now_A": 1.55, "Ni_to_that_A": 2.62, "host_atoms_well_off_their_sites": 1, "over_the_lowest_form_eV": {"r²SCAN": 0.2}}, {"form": "G", "Ni": {"height_A": 0.97, "neighbours_A": {"Rh": [2.43, 2.45, 2.51, 2.52, 2.63, 2.65, 2.74, 2.81, 3.02]}, "next_atom_beyond_those_A": 3.18, "Voronoi_volume_A3": 14.8, "from_the_nearest_Rh_site_A": 0.63, "Bader_charge_e": 0.26, "moment_muB": 0.79}, "emptiest_Rh_site_before_it_was_emptied": {"height_A": 1.15, "neighbours_A": {"Rh": [2.46, 2.63, 2.64, 2.64, 2.65, 2.66, 2.66, 2.7, 2.72, 2.78]}, "next_atom_beyond_those_A": 3.42, "Voronoi_volume_A3": 14.5}, "nearest_atom_to_that_site_now_A": 1.56, "Ni_to_that_A": 2.24, "host_atoms_well_off_their_sites": 2, "over_the_lowest_form_eV": {"r²SCAN": 0.42}}], "lowest_form_over_the_lowest_state_of_Ni_here_eV": {"r²SCAN": 1.28, "PBEsol": 1.38, "RPBE": 1.16}, "main_hops": [{"hop": 1, "between_forms": ["D", "G"], "atoms_that_move_A": [["Ni", 2.18], ["Rh", 1.2]], "Ni_at_the_top": {"height_A": 0.95, "neighbours_A": {"Rh": [2.44, 2.44, 2.44, 2.44]}, "next_atom_beyond_those_A": 2.92, "Voronoi_volume_A3": 15.6, "Bader_charge_e": 0.28, "moment_muB": 0.8}, "top_over_its_two_ends_eV": {"r²SCAN": [0.47, 0.21]}, "top_over_the_lowest_form_eV": {"r²SCAN": 0.63}}, {"hop": 2, "between_forms": ["E", "F"], "atoms_that_move_A": [["Ni", 2.56], ["Rh", 1.23], ["Rh", 1.21]], "Ni_at_the_top": {"height_A": 0.96, "neighbours_A": {"Rh": [2.43, 2.44, 2.44, 2.44, 2.92, 2.93, 2.96, 2.97, 2.97, 2.97]}, "next_atom_beyond_those_A": 3.56, "Voronoi_volume_A3": 15.6, "Bader_charge_e": 0.28, "moment_muB": 0.79}, "top_over_its_two_ends_eV": {"r²SCAN": [0.49, 0.48]}, "top_over_the_lowest_form_eV": {"r²SCAN": 0.68}}], "lowest_route_along_[310]": {"hops_in_a_repeat": 16, "repeat_A": {"[310]": 6.01, "[-130]": 0.0}, "highest_hop": 2, "migration_barrier_eV": {"r²SCAN": 0.68, "PBEsol": 0.72, "RPBE": 0.59}}, "lowest_route_along_[-130]": {"hops_in_a_repeat": 18, "repeat_A": {"[310]": 0.0, "[-130]": 6.01}, "highest_hop": 1, "migration_barrier_eV": {"r²SCAN": 0.63, "PBEsol": 0.69, "RPBE": 0.56}}}, {"defect": "Ni as an interstitial, or on a site beside an interstitial Rh atom", "searched": {"PET-MAD": {"starts": 260, "forms": 141, "paths": 984}, "r²SCAN": {"forms": 12, "paths": 8, "further_tops_looked_at": 4}}, "forms": [{"form": "A", "Ni": {"height_A": 0.95, "neighbours_A": {"Rh": [2.28, 2.33, 2.34, 2.44, 2.44, 2.49, 2.49, 2.88, 2.89]}, "next_atom_beyond_those_A": 3.43, "Voronoi_volume_A3": 12.3, "from_the_nearest_Rh_site_A": 1.49, "Bader_charge_e": 0.17, "moment_muB": -0.0}, "host_atoms_well_off_their_sites": 4, "over_the_lowest_form_eV": {"r²SCAN": 0.0}}, {"form": "B", "Ni": {"height_A": 0.95, "neighbours_A": {"Rh": [2.27, 2.33, 2.33, 2.44, 2.44, 2.49, 2.49, 2.89, 2.89]}, "next_atom_beyond_those_A": 3.43, "Voronoi_volume_A3": 12.3, "from_the_nearest_Rh_site_A": 1.49, "Bader_charge_e": 0.17, "moment_muB": -0.0}, "host_atoms_well_off_their_sites": 4, "over_the_lowest_form_eV": {"r²SCAN": 0.01}}, {"form": "C", "Ni": {"height_A": 0.94, "neighbours_A": {"Rh": [2.28, 2.33, 2.34, 2.44, 2.44, 2.49, 2.49, 2.88, 2.89]}, "next_atom_beyond_those_A": 3.43, "Voronoi_volume_A3": 12.3, "from_the_nearest_Rh_site_A": 1.49, "Bader_charge_e": 0.17, "moment_muB": -0.0}, "host_atoms_well_off_their_sites": 4, "over_the_lowest_form_eV": {"r²SCAN": 0.05}}, {"form": "D", "Ni": {"height_A": 0.61, "neighbours_A": {"Rh": [2.27, 2.36, 2.36, 2.39, 2.48, 2.51, 2.54, 2.64]}, "next_atom_beyond_those_A": 3.0, "Voronoi_volume_A3": 12.3, "from_the_nearest_Rh_site_A": 1.47, "Bader_charge_e": 0.15, "moment_muB": 0.0}, "host_atoms_well_off_their_sites": 1, "over_the_lowest_form_eV": {"r²SCAN": 0.38}}], "lowest_form_over_the_lowest_state_of_Ni_here_eV": {"r²SCAN": 1.01, "PBEsol": 1.09, "RPBE": 0.94}, "main_hops": [{"hop": 1, "between_forms": ["D", "A"], "atoms_that_move_A": [["Ni", 2.89], ["Rh", 2.5], ["Rh", 2.3], ["Rh", 1.96], ["Rh", 1.57]], "Ni_at_the_top": {"height_A": 0.9, "neighbours_A": {"Rh": [2.41, 2.44, 2.45, 2.48, 2.5, 2.72, 2.75, 2.83, 2.86, 2.88, 2.97]}, "next_atom_beyond_those_A": 3.28, "Voronoi_volume_A3": 13.5, "Bader_charge_e": 0.22, "moment_muB": 0.57}, "top_over_its_two_ends_eV": {"r²SCAN": [0.46, 0.83]}, "top_over_the_lowest_form_eV": {"r²SCAN": 0.83}}, {"hop": 2, "between_forms": ["one that isn't listed", "B"], "atoms_that_move_A": [["Ni", 2.58], ["Rh", 2.15], ["Rh", 2.05], ["Rh", 1.76], ["Rh", 1.26]], "Ni_at_the_top": {"height_A": 0.99, "neighbours_A": {"Rh": [2.41, 2.44, 2.45, 2.49, 2.5, 2.72, 2.77, 2.82, 2.85, 2.87, 2.97]}, "next_atom_beyond_those_A": 3.27, "Voronoi_volume_A3": 13.5, "Bader_charge_e": 0.22, "moment_muB": 0.59}, "top_over_the_lowest_form_eV": {"r²SCAN": 0.84}}], "lowest_route_along_[310]": {"hops_in_a_repeat": 4, "repeat_A": {"[310]": 6.01, "[-130]": 6.01}, "highest_hop": 2, "migration_barrier_eV": {"r²SCAN": 0.84, "PBEsol": 0.87, "RPBE": 0.71}}, "lowest_route_along_[-130]": {"hops_in_a_repeat": 4, "repeat_A": {"[310]": 6.01, "[-130]": 6.01}, "highest_hop": 2, "migration_barrier_eV": {"r²SCAN": 0.84, "PBEsol": 0.87, "RPBE": 0.71}}}], "result": {"in the perfect crystal": {"carried_in_r²SCAN_by": "Ni in place of Rh, with one Rh vacancy", "activation_energy_eV": {"r²SCAN": 3.43, "PBEsol": 3.77, "RPBE": 3.19}}, "along [310]": {"carried_in_r²SCAN_by": "Ni as an interstitial, or on a site beside an interstitial Rh atom", "activation_energy_eV": {"r²SCAN": 1.84, "PBEsol": 1.96, "RPBE": 1.65}}, "along [-130]": {"carried_in_r²SCAN_by": "Ni as an interstitial, or on a site beside an interstitial Rh atom", "activation_energy_eV": {"r²SCAN": 1.84, "PBEsol": 1.96, "RPBE": 1.65}}, "segregation_energy_eV_negative_if_bound": {"r²SCAN": -0.15, "PBEsol": -0.18, "RPBE": -0.15}, "easiest_top_over_the_lowest_state_in_the_perfect_crystal_eV": {"r²SCAN": 1.69, "PBEsol": 1.78, "RPBE": 1.5}, "easiest_direction_less_the_perfect_crystal_eV": {"r²SCAN": -1.59, "PBEsol": -1.81, "RPBE": -1.54}, "agreement": "The methods agree on the sign. In r²SCAN, PBEsol and RPBE the activation energy is lower along the boundary. They span 0.27 eV, or 15% of the largest.", "with_the_segregation_energy_counted": {"about": "That difference plus the segregation energy is the change in the activation energy of the flux of Ni, while it's dilute and in equilibrium with the perfect crystal. A strongly bound one soon fills its sites, and then gains less.", "easiest_direction_less_the_perfect_crystal_eV": {"r²SCAN": -1.74, "PBEsol": -1.99, "RPBE": -1.7}, "agreement": "The methods agree on the sign. In r²SCAN, PBEsol and RPBE that flux has a lower activation energy along the boundary. They span 0.29 eV, or 15% of the largest."}, "log10_rates": {"about": "The common logarithm of (kT/h) exp(−E/kT), per second, with that activation energy as E. The prefactor is assumed, and entropies and correlation are left out, so it may be off by a few powers of ten.", "at_100_C": {"easiest direction": {"r²SCAN": -12.0, "PBEsol": -13.6, "RPBE": -9.4, "spread": 4.2}, "perfect crystal": {"r²SCAN": -33.4, "PBEsol": -38.0, "RPBE": -30.2, "spread": 7.8}}, "at_400_C": {"easiest direction": {"r²SCAN": -0.6, "PBEsol": -1.5, "RPBE": 0.8, "spread": 2.3}, "perfect crystal": {"r²SCAN": -12.5, "PBEsol": -15.1, "RPBE": -10.7, "spread": 4.4}}}}, "structures": {"of": "Ni as an interstitial, or on a site beside an interstitial Rh atom, at the boundary, relaxed in r²SCAN", "cell_A": [[6.0093, 6.0093, 0.0], [-6.0093, 6.0093, 0.0], [-1.7949, 2.9904, 29.013]], "boundary_at_z_A": 14.51, "symbols": "Rh Rh Rh Rh Rh Rh Rh Rh Rh Rh Rh Rh Rh Rh Rh Rh Rh Rh Rh Rh Rh Rh Rh Rh Rh Rh Rh Rh Rh Rh Rh Rh Rh Rh Rh Rh Rh Rh Rh Rh Rh Rh Rh Rh Rh Rh Rh Rh Rh Rh Rh Rh Rh Rh Rh Rh Rh Rh Rh Rh Rh Rh Rh Rh Rh Rh Rh Rh Rh Rh Rh Rh Rh Rh Rh Rh Rh Rh Rh Rh Rh Rh Rh Rh Rh Rh Rh Rh Rh Rh Rh Rh Rh Rh Rh Rh Rh Rh Rh Rh Rh Rh Rh Rh Rh Rh Rh Rh Rh Rh Rh Rh Rh Rh Rh Rh Rh Rh Rh Rh Rh Rh Rh Rh Rh Rh Rh Rh Rh Rh Rh Rh Rh Rh Rh Rh Rh Rh Rh Rh Rh Rh Rh Rh Rh Rh Rh Rh Rh Rh Ni", "lowest_form_A": [[1.2, 3.61, 0.05], [4.21, 0.6, 1.85], [1.78, 5.39, 2.1], [0.62, 1.82, 2.1], [5.42, 4.19, 2.1], [2.99, 3.03, 2.1], [1.83, 5.38, 28.81], [4.2, 4.18, 28.82], [0.62, 3.02, 28.82], [2.99, 7.82, 28.82], [1.2, 9.62, 0.05], [4.21, 6.61, 1.85], [1.78, 11.4, 2.1], [0.62, 7.83, 2.1], [5.42, 10.2, 2.1], [2.99, 9.04, 2.1], [1.83, 11.4, 28.81], [4.2, 10.19, 28.82], [0.62, 9.03, 28.82], [2.99, 13.83, 28.82], [4.8, 2.39, 3.9], [3.61, 4.82, 3.9], [2.42, 1.2, 3.91], [-0.01, 6.02, 3.91], [1.2, 3.61, 3.94], [5.4, 4.22, 5.81], [0.6, 1.8, 5.81], [3.02, 3.01, 5.81], [4.21, 6.62, 5.81], [1.8, 5.42, 5.81], [4.81, 2.41, 7.7], [0.0, 6.01, 7.7], [2.41, 1.21, 7.7], [3.6, 4.82, 7.7], [1.2, 3.61, 7.7], [4.19, 6.62, 9.59], [1.8, 5.42, 9.6], [0.62, 1.82, 9.6], [5.4, 4.22, 9.6], [3.01, 3.03, 9.6], [4.8, 2.41, 11.49], [0.01, 6.02, 11.53], [2.39, 7.19, 11.52], [3.59, 4.82, 11.53], [1.22, 3.63, 11.52], [3.03, 3.0, 13.36], [-0.6, 4.18, 13.37], [0.64, 1.79, 13.31], [4.21, 6.67, 13.38], [1.8, 5.41, 13.59], [4.79, 2.4, 15.46], [1.16, 7.14, 15.74], [3.55, 5.96, 15.72], [0.07, 4.87, 15.73], [2.39, 3.67, 15.72], [-0.64, 6.6, 17.52], [0.64, 3.01, 17.61], [4.25, 4.2, 17.5], [2.99, 7.77, 17.69], [1.81, 5.4, 17.61], [2.43, 3.59, 19.45], [-0.02, 4.8, 19.44], [3.64, 5.97, 19.46], [-1.19, 2.39, 19.44], [1.17, 7.2, 19.46], [4.23, 4.2, 21.33], [3.0, 7.8, 21.31], [0.62, 2.98, 21.31], [1.81, 5.39, 21.31], [-0.61, 6.58, 21.32], [-1.2, 2.39, 23.21], [2.42, 3.59, 23.21], [0.01, 4.79, 23.21], [1.2, 7.2, 23.21], [3.61, 6.0, 23.21], [-0.6, 6.59, 25.1], [3.01, 7.79, 25.1], [4.22, 4.2, 25.1], [0.6, 2.99, 25.1], [1.8, 5.41, 25.1], [2.41, 3.6, 26.97], [3.62, 6.01, 27.0], [0.0, 4.81, 27.01], [1.19, 7.2, 27.01], [-1.19, 8.39, 27.01], [4.8, 8.4, 3.9], [3.61, 10.83, 3.91], [2.42, 7.21, 3.9], [-0.01, 12.03, 3.91], [1.2, 9.62, 3.94], [5.4, 10.22, 5.81], [0.6, 7.81, 5.81], [3.01, 9.02, 5.81], [4.21, 12.62, 5.81], [1.8, 11.43, 5.81], [4.82, 8.42, 7.71], [0.0, 12.02, 7.71], [2.4, 7.22, 7.7], [3.6, 10.82, 7.71], [1.2, 9.62, 7.71], [4.22, 12.62, 9.58], [1.8, 11.43, 9.6], [0.59, 7.8, 9.59], [5.43, 10.22, 9.59], [2.99, 9.02, 9.6], [4.81, 8.42, 11.47], [-0.02, 12.02, 11.47], [2.43, 13.23, 11.47], [3.64, 10.85, 11.46], [1.17, 9.62, 11.46], [2.98, 9.05, 13.22], [-0.65, 10.22, 13.4], [0.57, 7.82, 13.36], [4.25, 12.62, 13.41], [1.81, 11.42, 13.3], [-6.52, 8.41, 15.46], [2.38, 13.15, 15.2], [3.55, 10.86, 15.2], [0.07, 11.94, 15.18], [1.16, 9.68, 15.18], [-0.6, 12.64, 17.55], [0.58, 9.0, 17.56], [4.21, 10.15, 17.54], [3.03, 13.82, 17.55], [1.8, 11.41, 17.33], [2.4, 9.62, 19.4], [0.02, 10.8, 19.39], [3.59, 12.0, 19.39], [-1.2, 8.4, 19.43], [1.22, 13.19, 19.39], [4.2, 10.2, 21.32], [3.02, 13.79, 21.31], [0.6, 9.01, 21.32], [1.8, 11.4, 21.32], [-0.58, 12.61, 21.33], [-1.2, 8.4, 23.22], [2.41, 9.6, 23.21], [0.01, 10.81, 23.22], [1.21, 13.22, 23.21], [3.6, 12.0, 23.22], [-0.6, 12.61, 25.1], [3.01, 13.8, 25.1], [4.22, 10.2, 25.1], [0.59, 9.0, 25.1], [1.8, 11.42, 25.1], [2.41, 9.6, 26.97], [3.62, 12.01, 27.01], [-0.0, 10.82, 27.01], [1.19, 13.21, 27.01], [-1.19, 14.4, 27.01], [3.23, 8.41, 15.45]], "top_of_the_easiest_route_A": [[1.2, 3.61, 0.05], [4.21, 0.6, 1.85], [1.78, 5.39, 2.1], [0.62, 1.82, 2.1], [5.42, 4.19, 2.1], [2.99, 3.03, 2.1], [1.83, 5.38, 28.81], [4.2, 4.18, 28.82], [0.62, 3.02, 28.82], [2.99, 7.82, 28.82], [1.2, 9.62, 0.05], [4.21, 6.61, 1.85], [1.78, 11.4, 2.1], [0.62, 7.83, 2.1], [5.42, 10.2, 2.1], [2.99, 9.04, 2.1], [1.83, 11.4, 28.81], [4.2, 10.19, 28.82], [0.62, 9.03, 28.82], [2.99, 13.83, 28.82], [4.81, 2.4, 3.9], [3.62, 4.84, 3.9], [2.42, 1.21, 3.91], [-0.01, 6.03, 3.91], [1.21, 3.62, 3.94], [5.42, 4.24, 5.82], [0.62, 1.82, 5.81], [3.03, 3.03, 5.81], [4.22, 6.64, 5.81], [1.82, 5.44, 5.81], [4.84, 2.45, 7.71], [0.02, 6.04, 7.7], [2.43, 1.25, 7.7], [3.62, 4.85, 7.7], [1.22, 3.64, 7.7], [4.22, 6.67, 9.6], [1.84, 5.46, 9.59], [0.63, 1.85, 9.59], [5.43, 4.28, 9.61], [3.03, 3.07, 9.6], [4.84, 2.48, 11.47], [0.05, 6.06, 11.5], [2.45, 7.25, 11.5], [3.63, 4.87, 11.53], [1.24, 3.66, 11.52], [3.06, 3.06, 13.36], [-0.58, 4.25, 13.32], [0.64, 1.91, 13.46], [4.25, 6.7, 13.4], [1.81, 5.41, 13.55], [4.76, 2.8, 15.49], [2.38, 7.34, 15.21], [2.31, 3.58, 15.75], [-0.01, 6.66, 15.26], [-0.0, 4.38, 15.79], [-0.66, 6.55, 17.64], [0.58, 2.82, 17.59], [4.17, 4.15, 17.6], [2.98, 7.76, 17.6], [1.77, 5.44, 17.44], [2.37, 3.55, 19.42], [-0.02, 4.74, 19.41], [3.57, 5.95, 19.43], [-1.22, 2.32, 19.45], [1.18, 7.16, 19.43], [4.19, 4.16, 21.31], [2.97, 7.76, 21.32], [0.59, 2.95, 21.3], [1.78, 5.35, 21.31], [-0.63, 6.54, 21.32], [-1.22, 2.36, 23.21], [2.39, 3.56, 23.2], [-0.01, 4.76, 23.21], [1.18, 7.17, 23.21], [3.59, 5.96, 23.21], [-0.61, 6.57, 25.1], [3.0, 7.77, 25.1], [4.2, 4.18, 25.1], [0.59, 2.97, 25.1], [1.79, 5.38, 25.1], [2.4, 3.58, 26.97], [3.62, 5.99, 27.01], [-0.01, 4.8, 27.01], [1.19, 7.19, 27.01], [-1.2, 8.38, 27.01], [4.81, 8.41, 3.91], [3.62, 10.84, 3.91], [2.42, 7.22, 3.91], [-0.0, 12.04, 3.91], [1.21, 9.63, 3.94], [5.41, 10.24, 5.81], [0.61, 7.83, 5.81], [3.02, 9.04, 5.81], [4.22, 12.65, 5.82], [1.82, 11.45, 5.81], [4.83, 8.45, 7.7], [0.02, 12.06, 7.7], [2.42, 7.26, 7.7], [3.62, 10.85, 7.71], [1.22, 9.66, 7.71], [4.24, 12.68, 9.59], [1.83, 11.49, 9.59], [0.63, 7.85, 9.6], [5.45, 10.26, 9.6], [3.03, 9.06, 9.6], [4.85, 8.47, 11.49], [0.01, 12.1, 11.5], [2.43, 13.29, 11.48], [3.64, 10.88, 11.46], [1.24, 9.7, 11.46], [3.06, 9.08, 13.37], [-0.59, 10.31, 13.4], [0.65, 7.94, 13.28], [4.27, 12.68, 13.34], [1.86, 11.48, 13.33], [-7.25, 8.22, 15.54], [2.52, 13.18, 15.18], [3.56, 10.87, 15.24], [0.2, 12.08, 15.23], [1.24, 9.7, 15.21], [-0.66, 12.52, 17.56], [0.56, 8.92, 17.53], [4.17, 10.1, 17.57], [3.0, 13.75, 17.59], [1.8, 11.34, 17.34], [2.37, 9.56, 19.4], [-0.02, 10.74, 19.4], [3.55, 11.93, 19.41], [-1.22, 8.34, 19.44], [1.18, 13.11, 19.42], [4.19, 10.15, 21.32], [2.98, 13.76, 21.31], [0.57, 8.97, 21.33], [1.79, 11.34, 21.33], [-0.61, 12.55, 21.32], [-1.23, 8.36, 23.21], [2.39, 9.57, 23.22], [-0.01, 10.77, 23.21], [1.18, 13.18, 23.21], [3.59, 11.97, 23.21], [-0.61, 12.59, 25.1], [3.0, 13.78, 25.1], [4.21, 10.18, 25.1], [0.58, 8.98, 25.11], [1.79, 11.39, 25.1], [2.4, 9.59, 26.97], [3.62, 12.0, 27.01], [-0.01, 10.81, 27.01], [1.19, 13.2, 27.01], [-1.2, 14.39, 27.01], [3.89, 5.38, 15.5]]}, "notes_on_the_results": {"doubts": ["For Ni as an interstitial, or on a site beside an interstitial Rh atom, at the boundary: its highest hop along [310] moves 5 atoms at once, by 9.8 Å in all, in a cell only 8.5 Å wide, so its barrier may depend on that width.", "For Ni as an interstitial, or on a site beside an interstitial Rh atom, at the boundary: its highest hop along [-130] moves 5 atoms at once, by 9.8 Å in all, in a cell only 8.5 Å wide, so its barrier may depend on that width."]}, "run_times": ["search for forms and paths on the learned potential PET-MAD, 30 runs (107 to 151 atoms): 2 to 816 s each on 8 vCPUs (AMD EPYC, AMD EPYC 9755, Intel Xeon).", "search for forms and paths on the learned potential PET-MAD, 5 runs (149 to 151 atoms): 65 to 5,452 s each on 16 vCPUs (AMD EPYC, AMD EPYC 9755, Intel Xeon).", "force constants on the learned potential PET-MAD, from which DFT's optimiser starts, 71 runs (149 to 151 atoms): 42 to 290 s each on 8 vCPUs (AMD EPYC, AMD EPYC 9755, Intel Xeon).", "r²SCAN relaxations of forms, paths and saddles in the DFT code, 77 runs (149 to 151 atoms): 24 to 333 s each on one H100.", "r²SCAN single point, with a search for lower electronic states, in the DFT code, 25 runs (107 to 151 atoms): 32 to 101 s each on one H100.", "PBEsol stresses of the perfect crystal, for its lattice, in the DFT code (1 atoms): 6 s on 16 vCPUs (AMD EPYC).", "PBEsol single point, with a search for lower electronic states, in the DFT code, 14 runs (107 to 151 atoms): 19 to 37 s each on one H100.", "RPBE stresses of the perfect crystal, for its lattice, in the DFT code (1 atoms): 5 s on 16 vCPUs (AMD EPYC).", "RPBE single point, with a search for lower electronic states, in the DFT code, 14 runs (107 to 151 atoms): 21 to 41 s each on one H100.", "PBEsol single point, with a search for lower electronic states, in the DFT code (150 atoms): 30 s on one H200.", "RPBE single point, with a search for lower electronic states, in the DFT code (150 atoms): 29 s on one H200.", "r²SCAN relaxations of forms, paths and saddles in the DFT code (108 atoms): 452 s on 16 vCPUs (Intel Xeon 6975P-C).", "r²SCAN relaxations of forms, paths and saddles in the DFT code, 5 runs (107 atoms): 897 to 2,401 s each on 8 vCPUs (AMD EPYC 9755).", "PBEsol single point, with a search for lower electronic states, in the DFT code (108 atoms): 139 s on 8 vCPUs (AMD EPYC).", "RPBE single point, with a search for lower electronic states, in the DFT code (108 atoms): 259 s on 8 vCPUs (AMD EPYC)."]}